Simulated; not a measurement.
{"formula": "ZnAlON", "space_group": "Pmc2_1", "property": "point defect", "of": {"defect": "F on O's site"}, "method": {"name": "HSE06 supercell at one k-point, with the atoms held where r²SCAN left them after a search in PBEsol, and corrected for its size", "program": "VASP 6.6.1, with our DFT code for the band gap and the permittivities, and pydefect 0.10.1 for the correction"}, "notes": ["Charges from +1 to −1 were calculated, in a supercell of 64 atoms whose images lie 9.8 Å apart. There, at one mean-value k-point, away from Γ, VASP relaxed eleven defect structures with PBEsol, and then, with r²SCAN, the best at each charge that the defect held. A relaxation stops, often at its first step in the second functional, once it is predicted to gain under 4 meV more in the first or 8 meV in the second, and that gain is counted. One that runs out of steps may have up to 50 meV left. The size correction (after Kumagai and Oba) uses a static permittivity of 8.4 to 10.0 by axis.", "Only the nearest neighbours are listed, so longer bonds may be left out.", "The remaining notes are on the crystal's structure and ground state.", "The gap of an oxide of Zn, Cd, In or tetravalent Sn in r²SCAN is often half the real one."], "caution": "Some of these results are doubtful; see the notes after them.", "values": {"host_band_gap_eV": 3.44, "stable_charges": [1, 0], "transition_levels": [{"charges": "+1/0", "above_valence_band_eV": 3.4, "below_conduction_band_eV": 0.05, "kind": "shallow donor"}]}, "structure": {"cell": {"a": 3.146, "b": 5.514, "c": 5.084}, "sites": [["Zn", "2a", 0, 0.1504, 0], ["Al", "2b", 0.5, 0.3352, 0.4872], ["O", "2b", 0.5, 0.3609, 0.8456], ["N", "2a", 0, 0.1899, 0.3849]], "relaxed_in": "r²SCAN", "starting_structure": "a calculated one from the Open Quantum Materials Database"}, "ground_state": {"method": "r²SCAN", "program": "our DFT code", "energy_above_hull_meV_per_atom": 0, "magnetic_order": "none"}, "notes_on_the_results": {"notes": ["VASP then ran HSE06 on two of the defect's structures and on the perfect cell, with the atoms held. Those are the states that were stable in r²SCAN or might become so, and the hybrid hasn't tested any other charge. The valence-band top is the perfect cell's highest level, moved by r²SCAN's step from its k-point to the true top, and the gap of 3.4 eV is HSE06's by our DFT code.", "As the Fermi level rises through the gap, the defect's charge goes from +1 to 0. (+1/0) is shallow: no deeper state of its electron was found, and a hydrogen-like model with a calculated band mass of 0.28 free-electron masses binds it by roughly 0.047 eV. No negative state was found to be stable in the gap.", "Counting from the valence-band top, the study from r²SCAN's energies, in the same gap, has (+1/0) shallow, about 0.047 eV from the conduction-band bottom by a hydrogen-like model.", "At a charge of +1, it has 2 Al at 1.89 Å, where O had 2 Al at 1.83 Å and 2 Zn at 2.11 Å (of which 2 Zn are now 2.47 Å away).", "In HSE06 some of the charge is in a band at a charge of 0, so that state is left out.", "These further numbers aren't settled. A state at a charge of 0 isn't counted, since some of the charge is in a band. If it is counted, then by HSE06's own states, at +1 and 0, (+1/0) lies 0.49 eV inside the conduction band. The energy of so spread an electron depends on the cell. At its one k-point, the perfect crystal's lowest empty level lies 1.00 eV above the conduction-band bottom, and the electron gains up to 0.19 eV by exchange with itself.", "A shallow level's depth isn't the hybrid's own, since the model takes its mass and permittivity from the study in r²SCAN. HSE06 often makes so wide a gap too narrow, by a few tenths of an eV or, in the widest, by over 2 eV, so levels may lie further from one edge or both than is given, and one just inside the true gap may be missed."], "on_the_method": {"known_error": "Twenty donors' levels were 0.13 eV from measured ones on average, but the eight deeper than 0.1 eV were 0.3 off and the worst 1.2."}}, "run_times": {"this_property": ["Our DFT code, r²SCAN single point (8 atoms, 108 k-points): 6 s on 4 vCPUs (AMD EPYC).", "Our DFT code, HSE06 single point with band energies (8 atoms, 108 k-points, bands at 4 k-points): 34 s on 16 vCPUs (AMD EPYC).", "Our DFT code, r²SCAN single point with band energies (8 atoms, 250 k-points, bands at 4 k-points): 9 s on 4 vCPUs (AMD EPYC).", "Our DFT code, r²SCAN DFPT Γ-point phonons, permittivity and Born charges with their ground state (8 atoms, 168 k-points, further k-points of its own for the field's response): 18 s on 16 vCPUs (AMD EPYC).", "pydefect, finite-size charge corrections, 11 runs: 2 to 3 s each on 4 vCPUs (AMD EPYC), summing to 30 s.", "Its runs, timed or not, include those on the perfect crystal, and the semilocal search for the defect's structures."]}}